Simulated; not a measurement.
{"conductor": "Mo (bcc)", "space_group": "Im-3m (229)", "shape": "a free-standing wire along [100]", "atoms_in_the_bare_cut's_repeat": "Mo60", "nominal_diameter_nm_at_r²SCAN's_lattice": 1.95, "series": ["The wires of Mo (bcc) along [100]"], "about": "The ballistic conductance counts the channels that are open along the current, with the atoms at rest. It's the most that this perfect periodic structure could pass, with ideal contacts, and isn't a resistivity: a real line conducts far less once it's longer than a mean free path, and roughness can scatter its surface's states most.", "method": "Plane-wave PAW DFT in VASP, in r²SCAN, PBEsol and RPBE, at 450 eV, with the datasets Mo_pv, about 11 Å of vacuum and no dipole correction. The structure is r²SCAN's, and in PBEsol and RPBE it's scaled evenly to that method's own bulk volume, without being relaxed again. The self-consistent run, which gives the work function, has a Gaussian smearing of 0.06 eV, and k-points that span 60 Å or more. In its fixed potential we took the bands and their slopes at 60 k-points in r²SCAN, on a mesh that is 3 times as fine near the Fermi level. Our own script then continued each level linearly across its cell of that mesh, found the chemical potential at 300 K, and averaged the number of open channels over the electrons' energies. The bulk's values are calculated likewise, along the same direction. The nominal diameter and cross-section are those of a cylinder that holds the conductor's atoms at the bulk's mean volume for an atom. The excess energy is at 0 K, over as much of the bulk crystal as its atoms make. 1 fΩ m² is 10⁻¹⁵ Ω m², and one quantum is 77.5 µS.", "structure_found_by": "Of the round cuts of about this diameter through the crystal, we took the one that breaks the fewest bonds for its girth, by a count of bonds and not by DFT. It keeps r²SCAN's bulk lattice along its axis, in the shortest repeat. PBEsol relaxed all its atoms, both as cut and from a shaken start with no symmetry. The shaken one ended no lower, to within 15 meV, so r²SCAN then relaxed the other. Longer repeats and other packings weren't searched, so it needn't be the lowest form, and a real wire might reconstruct or break up. r²SCAN's relaxation has 0.1 eV of smearing, and k-points that span 40 Å or more. With those it also tried a start with parallel moments and one with mixed signs. No moment of 0.1 μB stayed that lowers the cell by 3 meV, so the final runs start with no spin.", "tests": "Our sums gave free electrons' exact conductance within 1% in one, two and three dimensions, but they can miscount at a node or a small gap, usually upwards, unless the mesh there is very fine. Several metals' bulk conductances are within about 1% of those that a second code, our DFT code, gave by another method, and CoSi's and CuAl2's within 3%. A finer mesh moved most tested bulks' by at most about 1%. In six wires, of Cu, Ru, Mo, NiAl, CoSi and NbAs, a cutoff of 600 eV, 5 Å more vacuum or denser k-points in the self-consistent run moved r²SCAN's conductance by at most 1.3%, its excess energy by 0.2% and its work function by 0.09 eV (2%). Two other settings matter more. ", "lab_check": "The conductance hasn't been checked against measurements. The work functions missed our check, on 24 clean faces of ten elements, in films of 1.5 nm or more, against Derry, Kern and Worth's recommended values (as arXiv:1902.07811 quotes them). On average r²SCAN's were 0.28 eV (5.9%) off, PBEsol's 0.20 eV (4.2%) and RPBE's 0.41 eV (8.7%), mostly too low, where our mark was 5%. Their changes between faces were 38 to 43% off, against a mark of 35%, though about 89% had the right sign.", "results": {"r²SCAN": {"ballistic_conductance_along": {"[100]": {"in_quanta_of_2e2_over_h": 30.1, "per_area_of_the_cross_section_per_fOhm_m2": 0.78, "the_bulk's_per_fOhm_m2": 1.23, "over_the_bulk's": 0.634, "quanta_with_the_chemical_potential_shifted_by_eV": {"-0.2": 33.0, "-0.1": 34.2, "+0.1": 27.6, "+0.2": 35.1}, "conductivity_over_the_bulk's_if_all_states_had_one_lifetime": 0.368}}, "density_of_states_at_the_chemical_potential_per_eV_and_atom_of_the_conductor": 0.781, "the_bulk's_density_of_states": 0.543, "work_function_eV": 4.14, "excess_energy_eV_per_atom": 0.657, "excess_energy_per_nominal_surface_J_m2": 3.27}, "PBEsol": {"lengths_scaled_by": 0.992, "ballistic_conductance_along": {"[100]": {"in_quanta_of_2e2_over_h": 32.1, "per_area_of_the_cross_section_per_fOhm_m2": 0.847, "the_bulk's_per_fOhm_m2": 1.31, "over_the_bulk's": 0.646, "quanta_with_the_chemical_potential_shifted_by_eV": {"-0.2": 34.8, "-0.1": 36.0, "+0.1": 32.5, "+0.2": 37.5}, "conductivity_over_the_bulk's_if_all_states_had_one_lifetime": 0.376}}, "density_of_states_at_the_chemical_potential_per_eV_and_atom_of_the_conductor": 0.8, "the_bulk's_density_of_states": 0.584, "work_function_eV": 4.24, "excess_energy_eV_per_atom": 0.669, "excess_energy_per_nominal_surface_J_m2": 3.39}, "RPBE": {"lengths_scaled_by": 1.0062, "ballistic_conductance_along": {"[100]": {"in_quanta_of_2e2_over_h": 30.5, "per_area_of_the_cross_section_per_fOhm_m2": 0.783, "the_bulk's_per_fOhm_m2": 1.25, "over_the_bulk's": 0.628, "quanta_with_the_chemical_potential_shifted_by_eV": {"-0.2": 33.8, "-0.1": 35.1, "+0.1": 30.4, "+0.2": 36.2}, "conductivity_over_the_bulk's_if_all_states_had_one_lifetime": 0.362}}, "density_of_states_at_the_chemical_potential_per_eV_and_atom_of_the_conductor": 0.844, "the_bulk's_density_of_states": 0.602, "work_function_eV": 3.98, "excess_energy_eV_per_atom": 0.578, "excess_energy_per_nominal_surface_J_m2": 2.84}}, "agreement_on_the_conductance_per_area": {"[100]": {"range_across_methods_as_percent_of_their_mean": 8, "it_is": "below the bulk's in every method"}}, "inside_the_wire": {"about": "In r²SCAN. The shares of the conductance along [100] weigh each state by its projections on the atoms' spheres, which favour d orbitals.", "a_bond_joins_atoms_of_the_ideal_cut_within_A": 3.28, "percent_of_the_bulk's_bonds_lost": 14, "mean_change_in_a_bond's_length_percent": -1.0, "widest_distance_across_between_nuclei_A": 18.7, "percent_of_atoms_that_lost_a_bond": 47, "percent_of_the_conductance_on_those": 59}, "structure_in_r²SCAN": {"repeat_A": [[3.1541, 0.0, 0.0]], "currents'_directions": {"[100]": [1.0, 0.0, 0.0]}, "atoms_A": [["Mo", 0.0, 6.441, 11.968], ["Mo", 1.577, 8.659, 11.968], ["Mo", 1.577, 6.441, 14.186], ["Mo", 0.0, 8.659, 14.186], ["Mo", 1.577, 6.457, 9.746], ["Mo", 1.577, 4.219, 11.984], ["Mo", 0.0, 8.643, 9.746], ["Mo", 0.0, 4.219, 14.17], ["Mo", 0.0, 10.881, 11.984], ["Mo", 0.0, 6.457, 16.408], ["Mo", 1.577, 10.881, 14.17], ["Mo", 1.577, 8.643, 16.408], ["Mo", 0.0, 4.229, 9.756], ["Mo", 1.577, 10.871, 9.756], ["Mo", 1.577, 4.229, 16.398], ["Mo", 0.0, 10.871, 16.398], ["Mo", 0.0, 6.437, 7.5], ["Mo", 0.0, 1.973, 11.964], ["Mo", 1.577, 8.663, 7.5], ["Mo", 1.577, 1.973, 14.19], ["Mo", 1.577, 13.127, 11.964], ["Mo", 1.577, 6.436, 18.654], ["Mo", 0.0, 13.127, 14.19], ["Mo", 0.0, 8.663, 18.654], ["Mo", 1.577, 4.248, 7.545], ["Mo", 1.577, 2.017, 9.776], ["Mo", 0.0, 10.852, 7.544], ["Mo", 0.0, 2.017, 16.378], ["Mo", 0.0, 13.083, 9.776], ["Mo", 0.0, 4.248, 18.609], ["Mo", 1.577, 13.083, 16.378], ["Mo", 1.577, 10.851, 18.609], ["Mo", 0.0, 1.97, 7.497], ["Mo", 1.577, 6.45, 5.374], ["Mo", 1.577, -0.154, 11.977], ["Mo", 0.0, 8.65, 5.374], ["Mo", 0.0, -0.154, 14.177], ["Mo", 1.577, 13.13, 7.497], ["Mo", 1.577, 1.97, 18.657], ["Mo", 0.0, 15.254, 11.977], ["Mo", 0.0, 6.45, 20.78], ["Mo", 1.577, 15.254, 14.177], ["Mo", 1.577, 8.65, 20.78], ["Mo", 0.0, 13.13, 18.657], ["Mo", 0.0, 4.186, 5.353], ["Mo", 0.0, -0.172, 9.713], ["Mo", 1.577, 10.914, 5.353], ["Mo", 1.577, -0.172, 16.441], ["Mo", 1.577, 4.186, 20.801], ["Mo", 1.577, 15.272, 9.713], ["Mo", 0.0, 15.272, 16.441], ["Mo", 0.0, 10.914, 20.801], ["Mo", 1.577, -0.109, 7.734], ["Mo", 1.577, 2.208, 5.418], ["Mo", 0.0, 12.892, 5.418], ["Mo", 0.0, -0.109, 18.42], ["Mo", 0.0, 15.208, 7.734], ["Mo", 0.0, 2.208, 20.736], ["Mo", 1.577, 15.209, 18.42], ["Mo", 1.577, 12.892, 20.736]]}, "run_times": ["r²SCAN relaxation of a bulk crystal, in VASP, 2 runs (1 atoms): 13 to 24 s each on 16 vCPUs (AMD EPYC).", "r²SCAN bands of a bulk crystal, in VASP (1 atoms): 185 s on 16 vCPUs (AMD EPYC).", "PBEsol relaxation of a bulk crystal, in VASP, 2 runs (1 atoms): 6 to 12 s each on 16 vCPUs (AMD EPYC).", "PBEsol bands of a bulk crystal, in VASP (1 atoms): 104 s on 16 vCPUs (AMD EPYC).", "RPBE relaxation of a bulk crystal, in VASP, 2 runs (1 atoms): 9 to 10 s each on 16 vCPUs (AMD EPYC).", "RPBE bands of a bulk crystal, in VASP (1 atoms): 79 s on 16 vCPUs (AMD EPYC).", "PBEsol relaxation of a wire, in VASP, 2 runs (60 atoms): 7,256 to 7,882 s each on 32 vCPUs (AMD EPYC).", "r²SCAN relaxation of a wire, in VASP (60 atoms): 17,539 s on 32 vCPUs (Intel Xeon).", "r²SCAN single point of a wire, in VASP, 2 runs (60 atoms): 9,719 to 16,049 s each on 32 vCPUs (Intel Xeon).", "r²SCAN bands of a wire, in VASP (60 atoms): 13,181 s on 32 vCPUs (AMD EPYC).", "r²SCAN single point of a bulk crystal, in VASP (1 atoms): 33 s on 16 vCPUs (AMD EPYC).", "PBEsol bands of a wire, in VASP (60 atoms): 15,788 s on 32 vCPUs (AMD EPYC).", "PBEsol single point of a bulk crystal, in VASP (1 atoms): 22 s on 16 vCPUs (AMD EPYC).", "RPBE bands of a wire, in VASP (60 atoms): 28,867 s on 32 vCPUs (Intel Xeon).", "RPBE single point of a bulk crystal, in VASP (1 atoms): 13 s on 16 vCPUs (AMD EPYC)."]}